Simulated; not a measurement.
{"formula": "BaGa2SiO6", "space_group": "C2/c", "property": "refractive index and optical absorption", "method": {"name": "r²SCAN by independent particles, moved to HSE06's gap, without excitons, local fields, phonons or spin–orbit coupling", "program": "dft", "known_error": "In our tests on 54 crystals with direct gaps over 1.2 eV, it missed the refractive index measured below the gap by 3% on average, while Abbe numbers were about a quarter too high, and absorption near the edge was often only half the measured."}, "notes": ["The remaining notes are on the crystal's structure and ground state.", "The gap in r²SCAN is typically 20 to 30% too narrow, by our tests."], "structure": {"cell": {"a": 11.17, "b": 9.507, "c": 6.529, "beta": 122.03}, "sites": [["Ba", "4e", 0, 0.1897, 0.25], ["Ga", "8f", 0.2061, 0.44, 0.1369], ["Si", "4e", 0, 0.8074, 0.25], ["O", "8f", 0.0979, 0.2829, 0.9912], ["O", "8f", 0.1001, 0.0936, 0.6992], ["O", "8f", 0.1808, 0.4384, 0.3984]], "relaxed_in": "r²SCAN", "starting_structure": "a calculated one from the Alexandria database"}, "values": {"refractive_index_at_long_wavelengths": 1.69, "electronic_permittivity": 2.86, "refractive_index_at_589_nm": 1.71, "refractive_index_at_589_nm_by_polarisation": {"perpendicular to the bc plane": 1.68, "along b": 1.69, "along c": 1.77}, "birefringence_at_long_wavelengths": 0.088, "birefringence_at_589_nm": 0.094, "abbe_number": 50, "onset_of_direct_absorption_at_1_per_μm_eV": 5.06, "onset_above_band_gap_eV": 0.29, "onset_of_direct_absorption_at_10_per_μm_eV": 6.04, "direct_absorption_at_589_nm_per_μm": 0, "efficiency_of_an_ideal_solar_cell_0.5_μm_thick_by_direct_absorption_percent": 0.0}, "ground_state": {"method": "r²SCAN", "program": "dft", "energy_above_hull_meV_per_atom": 75, "magnetic_order": "none"}, "notes_on_the_results": {"notes": ["Every transition is moved up by 1.20 eV, which makes the least direct gap 4.89 eV, as in HSE06. The band gap in HSE06 is 4.78 eV, and without phonons nothing is absorbed between the two.", "The transition across r²SCAN's least direct gap, at Γ, is weak: its Kane energy 2|p|²/m is 0.88 eV, as a mean over polarisations. That is summed over the 2 transitions within about 0.03 eV of the lowest. The first transition at that point whose mean Kane energy is 1 eV or more lies 0.34 eV higher.", "Some polarisation reaches 1 per μm at 4.93 eV, and at 5.65 eV all of them do, a spread of 0.72 eV. The first polarisation lies nearly perpendicular to the bc plane and the last at 3° from c, 88° apart.", "Up to 12 eV, the mean ε₂, smoothed by 0.1 eV, has peaks of 1.5 at 7.1 eV and 2.9 at 10.5 eV.", "The onsets share the error of HSE06's gap. In our tests on crystals other than halides to which it gave 4 to 6 eV, HSE06 missed 14 measured band gaps by 0.4 eV on average, nearly always too narrow, and 28 edges of absorption by as much, either way."]}, "run_times": {"this_property": ["HSE06 single point with band energies (20 atoms, 18 k-points, bands at 4 k-points): 16 s on 16 vCPUs (AMD EPYC).", "r²SCAN single point with independent-particle optics (20 atoms, 75 k-points, 149 bands, k·p interpolation between the k-points): 74 s on 4 vCPUs (AMD EPYC).", "r²SCAN single point with independent-particle optics (20 atoms, 75 k-points, 1 k-point for the optics, 46 empty bands): 31 s on 4 vCPUs (AMD EPYC).", "Together these used 11 vCPU-minutes."]}}